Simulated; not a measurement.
{"formula": "RbSmO2", "space_group": "R-3m", "property": "point defect", "of": {"defect": "C on O's site"}, "method": {"name": "r²SCAN supercell at one k-point, searched from several starting structures in PBEsol, relaxed in VASP, given its energies by single points in our DFT code, corrected for its size, and set against HSE06's band edges", "program": "VASP 6.6.1 for the supercells' structures, with our DFT code for their energies, our DFT code for the band edges and the permittivity, our DFT code for the search for higher spins, and pydefect 0.10.1 for the correction", "known_error": "Twenty-four acceptors' levels were 0.26 eV from measured ones on average, and mostly too deep; formation energies were 0.5 eV off for Schottky and Frenkel pairs, nearly all in halides, and a like calculation of neutral oxygen vacancies was 0.8 eV off. All those tests but the oxygen vacancies' had VASP's energies for the supercells, and not our DFT code's. For those energies the cells weren't relaxed again in our DFT code, which would usually change the energies only slightly. A capture's relaxation and emission peak are more sensitive to that."}, "notes": ["Charges from +4 to −2 were calculated, in a supercell of 48 atoms whose images lie 9.9 Å apart. There, at one mean-value k-point, away from Γ, VASP relaxed 24 defect structures with PBEsol, and then, with r²SCAN, the best at each charge that the defect held. A relaxation stops, often at its first step in the second functional, once it is predicted to gain under 4 meV more in the first or 8 meV in the second, and that gain is counted. One that runs out of steps may have up to 50 meV left. The size correction (after Kumagai and Oba) uses a static permittivity of 10.3 to 19.0 by axis.", "Aligned by the mean electrostatic potential, HSE06's valence-band top lies 0.72 eV below r²SCAN's, and its conduction-band bottom 0.28 eV above r²SCAN's, whose gap is 3.93 eV with the supercell's settings. The 4f electrons of Sm are held in the core, so any band edge, level or trapping that they would bring is left out. Unless it is said below, a deep level stays put while those edges move, so its depth changes by that edge's shift.", "The remaining notes are on the crystal's structure and ground state.", "Sm is calculated as trivalent, with its 4f electrons held in the core, so their moment and levels are left out. Its PAW file is pslibrary's, regenerated with an added f projector that was set by agreement with VASP.", "Sm's empty 4f level may really lie below the conduction band, and narrow the gap.", "The gap in r²SCAN is usually too narrow, unless a real 4f level lies inside it."], "caution": "Some of these results are doubtful; see the notes after them.", "structure": {"cell": {"a": 3.582, "c": 19.619}, "sites": [["Rb", "3a", 0, 0, 0], ["Sm", "3b", 0, 0, 0.5], ["O", "6c", 0, 0, 0.2267]], "relaxed_in": "r²SCAN", "starting_structure": "a measured one from the Crystallography Open Database"}, "values": {"host_band_gap_eV": 4.93, "stable_charges": [4, 0, -1, -2], "further_charges_may_be_stable": true, "transition_levels": [{"charges": "+4/0", "above_valence_band_eV": 2.32, "below_conduction_band_eV": 2.61}, {"charges": "0/-1", "above_valence_band_eV": 3.32, "below_conduction_band_eV": 1.61}, {"charges": "-1/-2", "above_valence_band_eV": 3.93, "below_conduction_band_eV": 1.0}], "formation_energy_with_fermi_level_at_valence_band_top_eV": {"+4": -4.65, "+3": -1.47, "+2": null, "+1": 2.56, "0": 4.63, "-1": 7.95, "-2": 11.88}, "formation_energy_with_fermi_level_in_mid_gap_eV": 4.63, "growth_for_these_energies": {"favours_the_defect": "most", "chemical_potentials_from_elements_at_0_K_eV": {"C": -0.07, "O": -4.25}, "in_equilibrium_with": ["elemental Rb", "solid Sm₂O₃ from the Materials Project", "solid RbC₈ from the Materials Project"]}, "unpaired_electrons": {"+4": 0, "0": 2, "-1": 1, "-2": 0}}, "ground_state": {"method": "r²SCAN", "program": "our DFT code", "energy_above_hull_meV_per_atom": 0, "magnetic_order_without_4f_moments": "none"}, "notes_on_the_results": {"notes": ["The formation energies and levels are from single points in our DFT code with r²SCAN, at the same k-point, on the structures that VASP relaxed: the perfect cell's and the defect's at charges of +4, +3, +2, +1, 0, −1 and −2, and also as the trapped hole distorts it. The elements' energies are our DFT code's too, as the chemical potentials are. The structures, the spins, the orbitals that decide which states count and the relaxation that follows a capture are VASP's. So are r²SCAN's own gap and band edges above. Our DFT code holds the 4f electrons of Sm in the core too, with an f projector that was set by agreement with VASP.", "The level (+4/0) takes more than one electron at once, but a charge between may be stable, so a negative U isn't shown.", "At a charge of −2, it has 3 Sm at 2.33 Å and 3 Rb at 2.98 Å, where O had 3 Sm at 2.38 Å and 3 Rb at 2.94 Å. At a charge of −1, with one unpaired electron and 58% of the atoms' spin on one C, it has 3 Sm at 2.34 to 2.47 Å and 3 Rb at 2.92 to 2.96 Å, where O had 3 Sm at 2.38 Å and 3 Rb at 2.94 Å. At a charge of 0, with two unpaired electrons and 67% of the atoms' spin on one C, it has 3 Sm at 2.56 Å and 3 Rb at 2.87 to 2.94 Å, where O had 3 Sm at 2.38 Å and 3 Rb at 2.94 Å. At a charge of +4, it has 3 O at 1.44 Å and 3 Sm at 2.51 Å, where O had 3 Sm at 2.38 Å and 3 Rb at 2.94 Å (of which 3 Rb are now 4.61 to 4.65 Å away), and lies 2.0 Å off the site, and 3 O atoms have moved 0.7 to 0.8 Å off their sites.", "Where a closed shell's last filled and first empty orbitals lay close in energy and were at least partly localised, our DFT code relaxed it in r²SCAN both without spin and as a triplet. For the charge of +2, where they lay 0.68 eV apart, the triplet was then relaxed in VASP too, and there it lies 0.38 eV lower than the closed shell, and so takes its place. No state with opposed spins and no net moment was sought.", "O₂ is taken as no richer than at 1000 K and 1 bar, and all else is at 0 K. With the Fermi level near enough to the valence-band top its energy is below zero, so it would form until it had pushed the Fermi level back.", "The size correction reaches 2.1 eV, so the energy at a charge of +4 is less sure. No charge more positive than +4 was calculated, though it may reach one, so a level may be missing, and the formation energy too high. Each charge's spin was chosen at a k-point that splits degenerate levels, and in PBEsol unless another came close there or a triplet was run as above, so a higher one may be the true one. At a charge of +4 it has moved so far that it is really an interstitial beside a vacancy. Only the nearest neighbours are listed, so longer bonds may be left out. HSE06 often makes so wide a gap too narrow, by a few tenths of an eV or, in the widest, by over 2 eV, so levels may lie further from one edge or both than is given, and one just inside the true gap may be missed. The edges' error also passes into the formation energies of charged states, and of those with a shallow or localised carrier.", "Another form of this crystal is 1 meV per atom lower, so this one may be unstable to a distortion that this supercell can't hold.", "With two or more holes, this defect may have a lower structure than the search found, since the atoms around it can then bond or move in more ways than were tried. So the values that this is likeliest to change aren't given, and the others are for the structures that were found."]}, "run_times": {"this_property": ["Our DFT code, r²SCAN single point (4 atoms, 196 k-points): 5 s on 4 vCPUs (Intel Xeon).", "Our DFT code, HSE06 single point with band energies (4 atoms, 81 k-points, bands at 3 k-points): 22 s on 16 vCPUs (Intel Xeon).", "Our DFT code, r²SCAN single point with band energies (4 atoms, 256 k-points, bands at 4 k-points): 4 s on 4 vCPUs (Intel Xeon).", "Our DFT code, r²SCAN DFPT Γ-point phonons, permittivity and Born charges with their ground state (4 atoms, 196 k-points, 256-point k-mesh for the field's response in a reduced basis, 672-point k-mesh for the sum of the electric susceptibility): 3.6 min on 4 vCPUs (Intel Xeon).", "pydefect, finite-size charge corrections, 34 runs: 2 to 4 s each on 4 vCPUs, summing to 72 s.", "Our DFT code, r²SCAN relaxation of a supercell's atoms, to compare its spins, 2 runs (48 atoms, 1 k-point): 56 s (2 steps) and 4.4 min (spin-polarised, 4 steps) on 4 vCPUs (Intel Xeon).", "Our DFT code, r²SCAN single point, 9 runs (48 atoms, 1 k-point): from 11 s (charged cell) to 31 s (spin-polarised, charged cell) on 16 vCPUs (Intel Xeon), summing to 2.7 min.", "Our DFT code, r²SCAN single point with band energies (4 atoms, 256 k-points, bands at 22 k-points): 7 s on 16 vCPUs (Intel Xeon).", "Its runs, timed or not, include those on the perfect crystal, and any on an element, but not those behind its hull of competing phases."]}}